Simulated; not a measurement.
{"formula": "NaCuZr2F11", "space_group": "P-1", "property": "phonon spectrum", "method": {"name": "harmonic phonons by finite displacements in r²SCAN", "program": "The DFT code for the forces and phonopy 4.13 for the interpolation, with our own scripts for the force constants and sums", "known_error": "In our tests of r²SCAN on magnetic insulators, mostly with a U, the highest optical frequency at Γ, without any longitudinal shift, was typically 1% from the measured one and at worst 35% (17 crystals), and the entropy, which lacks the spins' part, up to 22% too low (4)."}, "notes": ["The force constants are from frozen waves at 8 distinct wavevectors, on a superlattice that is at least 10 Å across.", "The LO–TO splitting is from Born charges and ε∞ found by perturbation theory with PBEsol+U, on the crystal as relaxed in PBEsol+U, with a U of 7 eV on Cu, so the longitudinal modes and the highest frequency are less sure than the rest.", "The optical frequencies at Γ are without the shift of the longitudinal modes.", "The sums over the modes are given whether or not the crystal survives to each temperature, and leave out anharmonicity, thermal expansion and the spins' part.", "An instability between the calculated wavevectors could be missed, as could a weak one to a uniform strain.", "The Debye temperature is that of a Debye spectrum with the same mean frequency, and can lie far from the usual one, which rests on the sound waves.", "The dispersion's lines are in the reciprocal axes of the conventional cell, and run from Γ up to the wave that doubles the primitive cell. A point with * is interpolated, which is least sure for the lowest branches, and can make a real mode imaginary. At ζ = 0 the longitudinal modes have their shift for that direction.", "Wavevectors q are in the reciprocal axes of the conventional cell.", "The remaining notes are on the crystal's structure and ground state.", "r²SCAN can choose the wrong magnetic order, or give one to a crystal that really has none."], "caution": "The crystal's structure or ground state is in some doubt; see the notes after the results.", "values": {"has_imaginary_modes": false, "highest_frequency_cm-1": 675, "optical_frequencies_at_gamma_cm-1": [48, 55, 71, 82, 98, 98, 114, 130, 132, 133, 150, 152, 164, 173, 193, 198, 210, 213, 221, 224, 235, 248, 251, 266, 275, 296, 312, 324, 345, 378, 383, 414, 418, 462, 467, 483, 504, 510, 554, 588, 615, 632], "highest_longitudinal_frequency_at_gamma_cm-1": 675, "frequencies_at_zone_boundary_cm-1": {"q = (1/2, 1/2, 1/2)": [32, 42, 47, 65, 79, 96, 99, 103, 109, 121, 133, 138, 142, 153, 154, 164, 169, 179, 197, 198, 201, 222, 223, 232, 238, 254, 260, 260, 312, 328, 340, 348, 383, 387, 419, 450, 466, 483, 497, 510, 518, 571, 586, 619, 637], "q = (1/2, 0, 0)": [34, 59, 64, 72, 75, 86, 90, 99, 112, 125, 127, 141, 145, 146, 146, 161, 181, 185, 196, 204, 206, 218, 223, 233, 242, 256, 264, 269, 296, 322, 342, 345, 364, 388, 400, 446, 458, 488, 496, 515, 546, 549, 612, 624, 648], "q = (1/2, 0, 1/2)": [37, 62, 72, 75, 79, 82, 91, 101, 122, 126, 128, 130, 147, 149, 159, 179, 181, 188, 200, 212, 212, 217, 229, 230, 235, 239, 282, 287, 289, 306, 320, 326, 378, 403, 419, 433, 448, 491, 504, 508, 545, 577, 604, 628, 633], "q = (0, 0, 1/2)": [40, 45, 53, 67, 69, 82, 86, 89, 105, 108, 113, 136, 146, 150, 156, 169, 186, 192, 202, 207, 218, 225, 234, 240, 255, 265, 278, 287, 293, 302, 307, 334, 378, 401, 401, 459, 461, 483, 489, 506, 511, 597, 601, 623, 643], "q = (1/2, 1/2, 0)": [40, 51, 72, 88, 91, 94, 104, 104, 115, 118, 135, 138, 143, 148, 158, 159, 170, 183, 196, 203, 205, 215, 222, 226, 237, 266, 276, 289, 307, 308, 320, 338, 376, 389, 400, 453, 458, 483, 505, 515, 539, 562, 590, 616, 650], "q = (0, 1/2, 1/2)": [42, 55, 65, 65, 80, 81, 82, 105, 108, 110, 118, 130, 142, 148, 152, 163, 184, 191, 191, 199, 204, 211, 227, 228, 238, 262, 272, 282, 302, 322, 337, 341, 362, 399, 402, 429, 462, 490, 498, 516, 538, 552, 618, 623, 635], "q = (0, 1/2, 0)": [51, 61, 64, 74, 79, 81, 96, 96, 107, 111, 113, 138, 141, 158, 162, 178, 184, 194, 203, 207, 209, 220, 226, 230, 239, 253, 279, 291, 297, 308, 313, 325, 368, 392, 416, 436, 449, 496, 507, 508, 558, 562, 602, 623, 633]}, "dispersion_cm-1": {"(ζ, 0, 0)": {"ζ = 0": [0, 0, 0, 49, 55, 72, 82, 98, 100, 117, 130, 132, 133, 149, 152, 173, 177, 193, 205, 210, 213, 221, 234, 239, 250, 251, 266, 275, 296, 314, 324, 347, 382, 383, 414, 418, 467, 468, 495, 504, 537, 588, 615, 616, 656], "ζ = 1/4*": [37, 39, 55, 60, 68, 81, 89, 95, 111, 116, 127, 135, 138, 147, 151, 161, 175, 185, 200, 210, 211, 222, 232, 237, 241, 255, 262, 279, 300, 313, 334, 345, 370, 390, 402, 438, 460, 482, 492, 509, 538, 572, 615, 619, 653], "ζ = 1/2": [34, 59, 64, 72, 75, 86, 90, 99, 112, 125, 127, 141, 145, 146, 146, 161, 181, 185, 196, 204, 206, 218, 223, 233, 242, 256, 264, 269, 296, 322, 342, 345, 364, 388, 400, 446, 458, 488, 496, 515, 546, 549, 612, 624, 648]}, "(0, ζ, 0)": {"ζ = 0": [0, 0, 0, 51, 55, 76, 82, 98, 98, 116, 130, 132, 133, 149, 159, 173, 178, 193, 198, 210, 220, 221, 225, 240, 251, 261, 275, 279, 306, 315, 324, 346, 378, 383, 414, 430, 464, 467, 504, 504, 553, 588, 592, 615, 638], "ζ = 1/4*": [36, 50, 53, 64, 72, 78, 82, 92, 110, 112, 116, 133, 138, 150, 162, 167, 185, 197, 200, 206, 222, 223, 226, 238, 239, 258, 274, 282, 306, 309, 318, 335, 370, 390, 415, 433, 457, 483, 504, 507, 553, 575, 599, 618, 637], "ζ = 1/2": [51, 61, 64, 74, 79, 81, 96, 96, 107, 111, 113, 138, 141, 158, 162, 178, 184, 194, 203, 207, 209, 220, 226, 230, 239, 253, 279, 291, 297, 308, 313, 325, 368, 392, 416, 436, 449, 496, 507, 508, 558, 562, 602, 623, 633]}, "(0, 0, ζ)": {"ζ = 0": [0, 0, 0, 51, 55, 77, 82, 98, 99, 114, 130, 132, 135, 149, 164, 168, 173, 193, 198, 210, 215, 221, 234, 242, 251, 262, 275, 283, 297, 316, 324, 345, 383, 383, 414, 450, 467, 479, 494, 504, 513, 588, 615, 617, 641], "ζ = 1/4*": [28, 30, 52, 60, 67, 76, 84, 93, 101, 106, 121, 132, 144, 150, 159, 167, 172, 194, 202, 214, 216, 223, 232, 241, 254, 263, 279, 284, 295, 311, 313, 338, 381, 390, 411, 454, 464, 481, 491, 505, 513, 591, 608, 621, 642], "ζ = 1/2": [40, 45, 53, 67, 69, 82, 86, 89, 105, 108, 113, 136, 146, 150, 156, 169, 186, 192, 202, 207, 218, 225, 234, 240, 255, 265, 278, 287, 293, 302, 307, 334, 378, 401, 401, 459, 461, 483, 489, 506, 511, 597, 601, 623, 643]}}, "density_of_states": {"bin_width_cm-1": 40, "percent_of_modes": [2, 9, 12, 11, 9, 12, 7, 6, 4, 4, 3, 4, 6, 3, 3, 5, 1]}, "mean_frequency_cm-1": 271, "mean_frequency_by_element_cm-1": {"Na": 189, "Cu": 212, "Zr": 249, "F": 288}, "debye_temperature_of_the_mean_frequency_K": 520, "widest_gap_cm-1": 14, "branch_groups": [{"branches": 32, "range_cm-1": [0, 348], "kinetic_energy_percent": {"F": 67, "Zr": 15}}, {"branches": 13, "range_cm-1": [362, 675], "kinetic_energy_percent": {"F": 88}}], "zero_point_energy_meV_per_atom": 50.4, "vibrational_free_energy_meV_per_atom": {"50 K": 50, "100 K": 47, "200 K": 33, "298 K": 10, "600 K": -99, "1000 K": -300}, "vibrational_entropy_J_per_K_mol_atoms": {"50 K": 2.7, "100 K": 8.2, "200 K": 18.3, "298 K": 26.2, "600 K": 42.0, "1000 K": 54.4}, "isochoric_heat_capacity_J_per_K_mol_atoms": {"50 K": 5.1, "100 K": 11.1, "200 K": 18.0, "298 K": 21.0, "600 K": 23.8, "1000 K": 24.5}, "isochoric_specific_heat_at_298_K_J_per_g_K": 0.66, "mean_on_site_force_constant_N_per_m": {"Na": 60, "Cu": 227, "Zr": 470, "F": 128}, "rms_displacement_along_one_axis_at_298_K_Å": {"Na": 0.163, "Cu": 0.094, "Zr": 0.084, "F": 0.152}, "rms_displacement_along_one_axis_at_0_K_Å": {"Na": 0.075, "Cu": 0.043, "Zr": 0.036, "F": 0.072}, "rms_displacement_by_axis_at_298_K_Å": {"Na": {"a": 0.116, "b": 0.128, "c": 0.191}, "Cu": {"a": 0.084, "b": 0.099, "c": 0.085}, "Zr": {"a": 0.089, "b": 0.086, "c": 0.079}, "F": {"a": 0.158, "b": 0.153, "c": 0.147}}}, "structure": {"cell": {"a": 5.426, "b": 5.776, "c": 7.657, "alpha": 110.5, "beta": 96.31, "gamma": 106.27}, "sites": [["Na", "1a", 0, 0, 0], ["Cu", "1g", 0, 0.5, 0.5], ["Zr", "2i", 0.4853, 0.2679, 0.7636], ["F", "1f", 0.5, 0, 0.5], ["F", "2i", 0.1997, 0.9326, 0.7226], ["F", "2i", 0.2013, 0.3802, 0.6512], ["F", "2i", 0.2542, 0.5098, 0.3481], ["F", "2i", 0.2247, 0.8011, 0.1145], ["F", "2i", 0.3612, 0.3316, 0.0294]], "relaxed_in": "r²SCAN", "starting_structure": "a calculated one from the Materials Project"}, "ground_state": {"method": "r²SCAN", "program": "dft", "energy_above_hull_meV_per_atom": 13, "magnetic_order": "ferromagnetic", "kind_of_order_is_decided_in_this_method": false}, "notes_on_the_results": {"notes": ["The zone's boundary is listed only where a wave doubles the cell. The softest mode there has 63% of its kinetic energy on F and 29% on Zr. F moves furthest.", "The forces are those of its calculated ferromagnetic order at 0 K.", "The remaining notes are on the crystal's structure and ground state.", "The magnetic order is undecided, since the lowest states are too close to rank with confidence.", "Without a U, the gap in r²SCAN of a compound with moments on an open d shell can be several times too narrow."]}, "run_times": {"this_property": ["r²SCAN single point, 226 runs (spin-polarised): from 18 s (15 atoms, 144 k-points) to 69 s (30 atoms, 72 k-points) on 16 vCPUs, summing to 2.6 h.", "PBEsol+U single point, 4 runs (15 atoms, spin-polarised): from 10 s (36 k-points, light settings) to 20 s (60 k-points) on 4 vCPUs (AMD EPYC), summing to 59 s.", "PBEsol+U single point (15 atoms, 210 k-points, spin-polarised): 18 s on 16 vCPUs (AMD EPYC).", "PBEsol+U search for the lowest filling of the orbitals, 2 runs (15 atoms, 18 k-points, spin-polarised, light settings): 9 to 17 s each on 4 vCPUs (AMD EPYC).", "PBEsol+U relaxation (15 atoms, 60 k-points, spin-polarised, 8 steps): 20 s on 16 vCPUs (AMD EPYC).", "PBEsol+U single point with band energies, 2 runs (15 atoms, 210 k-points, spin-polarised): 21 s (bands at 68 k-points) and 25 s (bands at 187 k-points) on 16 vCPUs (AMD EPYC).", "PBEsol+U DFPT permittivity and Born charges with their ground state (15 atoms, 48 k-points, further k-points of its own for the field's response, spin-polarised): 31 s on 16 vCPUs (AMD EPYC).", "phonopy, phonon spectrum and thermal properties from given force constants (15 atoms): 7 s on 4 vCPUs (AMD EPYC).", "phonopy, phonon density of states from given force constants (15 atoms): 4 s on 4 vCPUs (AMD EPYC).", "phonopy, phonon dispersion from given force constants (15 atoms): 1 s on 4 vCPUs (AMD EPYC).", "Together these used 43 vCPU-hours."]}}